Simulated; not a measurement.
{"formula": "SrTeSe2", "space_group": "Cmc2_1", "property": "Bader charges", "method": {"name": "r²SCAN+rVV10, with Bader's analysis of the density", "program": "our DFT code", "known_error": "In our tests on over 100 crystals, our DFT code's and VASP's mean charges of an element differed by 0.01 e in the median, and by about 0.3 e at most, in perchlorates, where our DFT code's match a calculation with all the electrons."}, "notes": ["A Bader charge is not an oxidation state: in a salt it's usually smaller, and in an alloy it also counts how the atoms share the space.", "Our own script averages the atoms' charges, and gives any maximum of the density on a bond between two like atoms of a non-metal or metalloid to those atoms.", "The values leave out spin–orbit coupling.", "The remaining notes are on the crystal's structure and ground state.", "Without spin–orbit coupling, a narrow gap in r²SCAN+rVV10 of a compound of Sb, Te, Hg or Tl can be too wide as well as too narrow."], "values": {"mean_charges_e": {"Sr": 1.51, "Te": 0.19, "Se": -0.85}, "mean_basin_volumes_Å3": {"Sr": 19.5, "Te": 34.6, "Se": 35.4}}, "structure": {"cell": {"a": 8.001, "b": 8.857, "c": 7.06}, "sites": [["Sr", "4a", 0, 0.152, 0], ["Te", "4a", 0, 0.246, 0.48], ["Se", "8b", 0.2403, 0.1056, 0.6514]], "relaxed_in": "r²SCAN+rVV10", "starting_structure": "a calculated one from the Alexandria database"}, "ground_state": {"method": "r²SCAN+rVV10", "program": "our DFT code", "energy_above_hull_meV_per_atom": 63, "magnetic_order": "none"}, "run_times": {"this_property": ["Our DFT code, r²SCAN+rVV10 single point with Bader charges (8 atoms, 150 k-points): 25 s on 4 vCPUs (AMD EPYC)."]}}